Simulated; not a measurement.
{"formula": "K2CeTe3O12", "space_group": "R-3m", "property": "band gap", "method": {"name": "HSE06, without phonons or spin–orbit coupling, but for the values that name the coupling", "program": "dft", "known_error": "In our three tests on gaps that end in an empty f level, HSE06 without spin–orbit coupling lay 0 to 1.1 eV above the measured optical gap."}, "notes": ["The change that spin–orbit coupling makes to the gap is from HSE06 made self-consistent with it.", "Coordinates of k are in the reciprocal axes of the conventional cell."], "caution": "The crystal's structure or ground state is in some doubt; see the notes after the results.", "values": {"band_gap_eV": 3.46, "gap_type": "indirect, but nearly direct", "valence_top_at": "zone-boundary point k = (0, 0.5, 1)", "conduction_bottom_at": "zone-boundary point k = (0, 0, 1.5)", "least_direct_gap_eV": 3.48, "least_direct_gap_at": "zone-boundary point k = (0, 0, 1.5)", "band_gap_with_spin_orbit_eV": 3.45, "gap_type_with_spin_orbit": "direct, or nearly so", "least_direct_gap_with_spin_orbit_eV": 3.45}, "structure": {"cell": {"a": 7.256, "c": 19.192}, "sites": [["K", "6c", 0, 0, 0.3964], ["Ce", "3a", 0, 0, 0], ["Te", "9d", 0.5, 0, 0.5], ["O", "18h", 0.1329, 0.8671, 0.1834], ["O", "18h", 0.1395, 0.8605, 0.9294]], "relaxed_in": "r²SCAN", "starting_structure": "a calculated one from the Alexandria database"}, "ground_state": {"method": "r²SCAN", "program": "dft", "energy_above_hull_meV_per_atom": 41, "band_gap_eV": 2.17, "band_gap_with_spin_orbit_eV": 2.15, "magnetic_order": "none"}, "notes_on_the_results": {"notes": ["The remaining notes are on the crystal's structure and ground state.", "The crystal lies 41 meV per atom above another structure of this formula, one built by analogy with a form of K₂ThTe₃O₁₂, in space group Pnma."]}, "run_times": {"this_property": ["HSE06 single point with band energies, 2 runs (18 atoms): 21 s (16 k-points, bands at 1 k-point) and 54 s (50 k-points, bands at 2 k-points) on 16 vCPUs (AMD EPYC).", "HSE06+SOC single point with band energies (18 atoms, 16 k-points, bands at 1 k-point): 4.2 min on 16 vCPUs (Intel Xeon).", "Together these used 87 vCPU-minutes."]}}